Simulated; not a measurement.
{"formula": "TiPdSn", "space_group": "P6_3/mmc", "property": "orbital make-up of the electronic states", "method": {"name": "r²SCAN, with Löwdin's projections of the states", "program": "our DFT code", "known_error": "In our tests on 61 crystals, our DFT code and VASP agreed within 0.05 eV on a centre and 1 point on a share nine times in ten, but another choice of orbitals often changes a share by 10 to 60% of itself, and typically moves a centre by 0.1 eV, or by 0.3 for an early metal's d and 0.7 for a metal's p."}, "notes": ["Our DFT code projects the states on free atoms' orbitals, made orthogonal by Löwdin's method, and our own script averages over energy, so counts and shares are approximate.", "A shell's centre is the mean energy of the middle 80% of its filled states, over all its element's atoms, and its marks are the means around their 10% and 90% points. Its count includes its share of the bonds, so a formally empty shell has one too.", "Energies are from the Fermi level, and states are counted down to −12 eV, or −17 for Ti 3d, Sn 5s and Sn 5p. A shell may have gaps between its marks, so its centre is a mean and needn't be a level. Weight in a distant band can pull a mark far out, and the centre too.", "Densities of states are of both spins, and are converged to about 5%, except beside narrow peaks and in dips. Those at the Fermi level are averaged over about 0.1 eV, so beside a steep edge they take in its tail.", "The rest of the states lies in shells that aren't named, such as most elements' outer s, or in no orbital, as between the atoms. Most metals' empty p shells aren't projected on, so their neighbours' counts and shares take in part of that weight.", "These states are calculated without spin–orbit coupling, which would split Sn 5p.", "The remaining notes are on the crystal's structure and ground state.", "A non-collinear magnetic order, of which none was calculated, may be lower."], "caution": "The crystal's structure or ground state is in some doubt; see the notes after the results.", "values": {"filled_shells": {"Ti 3d": {"electrons_per_atom": 2.9, "centre_eV": -1.76, "lower_mark_eV": -4.9, "upper_mark_eV": -0.3}, "Pd 4d": {"electrons_per_atom": 9.3, "centre_eV": -3.88, "lower_mark_eV": -5.2, "upper_mark_eV": -2.3}, "Sn 5s": {"electrons_per_atom": 1.4, "centre_eV": -8.4, "lower_mark_eV": -9.8, "upper_mark_eV": -3.3}, "Sn 5p": {"electrons_per_atom": 3.0, "centre_eV": -3.56, "lower_mark_eV": -5.9, "upper_mark_eV": -1.0}}, "states_at_the_fermi_level_per_eV_per_atom": 0.56, "mean_states_per_eV_per_atom_in_ranges_from_the_fermi_level": {"−1.5 to 0 eV": 0.56, "−0.3 to 0 eV": 0.51, "0 to 0.3 eV": 0.73, "0 to 1.5 eV": 0.97}, "shares_at_the_fermi_level_percent": {"Ti 3d": 70, "Pd 4d": 12, "Sn 5p": 12, "the rest": 6}, "states_at_the_fermi_level_per_eV_per_atom_of_its_element": {"Ti 3d": 1.19, "Pd 4d": 0.2, "Sn 5s": 0.008, "Sn 5p": 0.2}}, "structure": {"cell": {"a": 4.572, "c": 5.871}, "sites": [["Ti", "2a", 0, 0, 0], ["Pd", "2c", "1/3", "2/3", 0.25], ["Sn", "2d", "1/3", "2/3", 0.75]], "relaxed_in": "r²SCAN", "starting_structure": "a calculated one from the Open Quantum Materials Database"}, "ground_state": {"method": "r²SCAN", "program": "our DFT code", "energy_above_hull_meV_per_atom": 92, "magnetic_order": "antiferromagnetic"}, "notes_on_the_results": {"notes": ["Within 1.5 eV of the Fermi level the density of states, per eV and atom and averaged over about 0.1 eV, is highest (1.32) at +1.30 eV. Within 1.5 eV of the Fermi level it is lowest (0.47) at −0.25 eV.", "The remaining notes are on the crystal's structure and ground state.", "The crystal's relaxation began in space group P6_3mc with 6 atoms in the primitive cell, and ended within 0.03 Å of the higher symmetry of space group P6_3/mmc.", "The crystal lies 92 meV per atom above another structure of this formula, one from the Materials Project in space group F-43m.", "Only some starts reach its moments, and DFT often gives such a metal moments that the real one lacks, so this one's may not be real.", "In its magnetic order, a distortion strains the crystal by up to 0.6% and shifts atoms by up to 0.01 Å, which is averaged out in the structure that is given."]}, "run_times": {"this_property": ["Our DFT code, r²SCAN single point with density of states (12 atoms, 240 k-points, 1,386-point k-mesh for the density of states, spin-polarised): 2.7 min on 16 vCPUs (Intel Xeon)."]}}